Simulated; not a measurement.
{"formula": "Co3Sn2S2", "space_group": "R-3m", "property": "sound speeds, the Debye temperature, and rough estimates of the thermal conductivity", "method": {"name": "Christoffel's equation for sound, starting from the crystal as relaxed in r²SCAN", "program": "VASP 6.6.1", "run_in": "r²SCAN", "by_quantity": ["Debye temperature, longitudinal speed of sound, transverse speed of sound: r²SCAN, from the elastic constants"], "in_general": "The elastic constants, from strained cells in the ground state's own method, give the speeds and the Debye temperature. Cahill's model gives the conductivity of a glass, and Slack's formula a rough one for the crystal, with no scattering calculated and the anharmonicity guessed from Poisson's ratio. In our test on 51 measured crystals, with r²SCAN's elastic constants, Slack's was typically off by a factor of 2.6, either way. The ground state's own program gives the stresses. Our own scripts fit the elastic constants to them, and apply the published formulas.", "caveats": ["The ground state's runs didn't search the filling of the open d or f shell, so a state of lower energy, perhaps with a gap, may have been missed."]}, "structure": {"cell": {"a": 5.36, "c": 13.02}, "sites": [["Co", "9d", 0.5, 0, 0.5], ["Sn", "3a", 0, 0, 0], ["Sn", "3b", 0, 0, 0.5], ["S", "6c", 0, 0, 0.2803]], "relaxed_in": "r²SCAN", "starting_structure": "a measured one from the Crystallography Open Database"}, "values": {"longitudinal_sound_speed_of_a_polycrystal_in_km/s": 5.18, "shear_sound_speed_of_a_polycrystal_in_km/s": 2.94, "Debye_mean_of_the_sound_speeds_in_km/s": 3.25, "highest_sound_speed_in_any_direction_in_km/s": 5.54, "lowest_sound_speed_in_any_direction_in_km/s": 2.59, "acoustic_impedance_of_a_polycrystal_in_MRayl": 38.1, "Debye_temperature_from_the_elastic_constants_in_K": 389, "least_lattice_thermal_conductivity_at_300_K_by_Cahill's_model_in_W/(m_K)": 0.89, "lattice_thermal_conductivity_at_300_K_by_Slack's_formula_in_W/(m_K)": null}, "notes_on_the_results": {"notes": ["Sound, from the elastic constants by VASP's r²SCAN: in a polycrystal 5.18 km/s lengthwise and 2.94 in shear, from a bulk modulus of 112 GPa, a shear modulus of 63.5 GPa and a density of 7.36 g/cm³. Its acoustic impedance is 38.1 MRayl.", "The three waves' speeds in km/s are 5.00, 3.20 and 2.59 along a; 5.54, 3.13 and 3.13 along c. Over all directions they range from 2.59 to 5.54.", "Debye temperature: 389 K, from a mean speed of 3.25 km/s, which is over the single crystal's directions and weights the slowest waves most.", "Cahill's model gives 0.89 W/(m K) at 300 K for the conductivity that its lattice would have as a glass, which is roughly the least that it could have.", "In r²SCAN it is a metal, whose electrons carry and scatter heat, so Slack's estimate is left out."]}, "run_times": {"this_calculation": ["The learned potential PET-OMat, finite-difference Hessian to precondition DFT's relaxation, 5 runs (7 atoms): 8 to 9 s each on 4 vCPUs (Intel Xeon), summing to 43 s.", "VASP, r²SCAN relaxation in a fixed cell for the elastic constants, 5 runs (7 atoms, 13×13×13 k-mesh, spin-polarised): from 16 min (2 steps) to 2.0 h (3 steps) on 32 vCPUs, summing to 5.8 h.", "Together these used 185 vCPU-hours."]}}